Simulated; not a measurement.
{"formula": "Ba4As", "space_group": "Fdd2", "property": "plasma frequency and Fermi velocity", "method": {"name": "r²SCAN+rVV10", "program": "The DFT code and BoltzTraP2 26.3.1", "known_error": "In our tests on 28 metals, its plasma frequencies missed the measured ones by 13% in the median and were mostly too high, most of all in the magnets Fe and FeSn, at 1.7 and 2.6 times the measured."}, "notes": ["BoltzTraP2 interpolated the bands from 174 irreducible k-points. The sums over the Fermi surface are at 300 K, without spin–orbit coupling. The plasma frequency is Drude's, unscreened. All electrons are taken to have one mean free path λ, which isn't calculated. Correlations that make electrons heavier are left out.", "These are the figures of the magnetic order that is given, and can change much with that order."], "caution": "Some of these results are doubtful; see the notes after them.", "structure": {"cell": {"a": 15.373, "b": 15.609, "c": 9.225}, "sites": [["Ba", "16b", 0.1284, 0.091, 0.012], ["Ba", "16b", 0.1194, 0.0861, 0.5], ["As", "8a", 0, 0, 0.2358]], "relaxed_in": "r²SCAN+rVV10", "starting_structure": "a calculated one from the Alexandria database"}, "values": {"plasma_frequency_eV": 0.33, "rms_fermi_velocity_1e5_m_per_s": 1.42, "resistivity_times_mean_free_path_1e-16_ohm_m2": 689, "lowest_plasma_frequency_eV": 0.27, "highest_plasma_frequency_eV": 0.41, "resistivity_times_mean_free_path_along_best_axis_1e-16_ohm_m2": 503, "resistivity_times_mean_free_path_along_worst_axis_1e-16_ohm_m2": 878, "spin_polarisation_of_current_percent": 13}, "ground_state": {"method": "r²SCAN+rVV10", "program": "dft", "energy_above_hull_meV_per_atom": 60, "magnetic_order": "ferromagnetic", "kind_of_order_is_decided_in_this_method": false}, "notes_on_the_results": {"notes": ["The plasma frequency is 0.41 eV along a, 0.28 along b and 0.27 along c, with a root mean square of 0.33.", "The resistivity times λ is 503 × 10⁻¹⁶ Ω m² along a, 816 along b and 878 along c, with a harmonic mean of 689.", "The mean plasma frequency is 0.25 eV for the majority spin and 0.22 eV for the minority spin, which add in squares. In these sums the two spins have 0.05 and 0.06 states per eV and atom, with root-mean-square velocities of 1.61 and 1.26 × 10⁵ m/s. With one relaxation time, the current's spin polarisation is 13%, in favour of the majority spin.", "In this method it has few carriers, whose number rests on a slight overlap of the bands, so these figures are only rough.", "The remaining notes are on the crystal's structure and ground state.", "DFT often gives a metal weak moments that the real one lacks, so this one's may not be real.", "The ground state's bands, in r²SCAN+rVV10, touch or overlap only slightly, and that functional can close a real gap."]}, "run_times": {"this_property": ["r²SCAN+rVV10 single point with band energies, 5 runs (10 atoms, 192 k-points, spin-polarised): from 51 s (bands at 30 k-points) to 2.2 min (bands at 320 k-points) on 16 vCPUs, summing to 9.0 min.", "BoltzTraP2, band interpolation and Boltzmann transport, 3 runs (10 atoms): from 3 s (12 bands, 30 irreducible k-points) to 3 s (14 bands, 174 irreducible k-points) on 4 vCPUs (AMD EPYC), summing to 9 s.", "Together these used 2.4 vCPU-hours."]}}